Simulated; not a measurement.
{"formula": "RbTmO2", "space_group": "R-3m", "property": "point defect", "of": {"defect": "N on O's site"}, "method": {"name": "HSE06 supercell at one k-point, with the atoms held where r²SCAN left them after a search in PBEsol, and corrected for its size", "program": "VASP 6.6.1, with our DFT code for the band gap and the permittivities, and pydefect 0.10.1 for the correction"}, "notes": ["Charges from +3 to −1 were calculated, in a supercell of 48 atoms whose images lie 9.6 Å apart. There, at one mean-value k-point, away from Γ, VASP relaxed 19 defect structures with PBEsol, and then, with r²SCAN, the best at each charge that the defect held. A relaxation stops, often at its first step in the second functional, once it is predicted to gain under 4 meV more in the first or 8 meV in the second, and that gain is counted. One that runs out of steps may have up to 50 meV left. The size correction (after Kumagai and Oba) uses a static permittivity of 9.8 to 15.9 by axis.", "Each charge's spin was chosen at a k-point that splits degenerate levels, and in PBEsol unless another came close there, so a higher one may be the true one. Only the nearest neighbours are listed, so longer bonds may be left out.", "The remaining notes are on the crystal's structure and ground state.", "Tm is calculated as trivalent, with its 4f electrons held in the core, so their moment and levels are left out. Its PAW file is pslibrary's, regenerated with an added f projector that was set by agreement with VASP.", "Tm's empty 4f level may really lie below the conduction band, and narrow the gap.", "The gap in r²SCAN is usually too narrow, unless a real 4f level lies inside it."], "caution": "Some of these results are doubtful; see the notes after them.", "values": {"host_band_gap_eV": 5.16, "transition_levels": [{"charges": "+2/+1", "above_valence_band_eV": 0.88, "below_conduction_band_eV": 4.28}, {"charges": "+1/0", "above_valence_band_eV": 1.33, "below_conduction_band_eV": 3.82}, {"charges": "0/-1", "above_valence_band_eV": 2.45, "below_conduction_band_eV": 2.71}]}, "structure": {"cell": {"a": 3.413, "c": 19.455}, "sites": [["Rb", "3a", 0, 0, 0], ["Tm", "3b", 0, 0, 0.5], ["O", "6c", 0, 0, 0.2244]], "relaxed_in": "r²SCAN", "starting_structure": "a measured one from the Crystallography Open Database"}, "ground_state": {"method": "r²SCAN", "program": "our DFT code", "energy_above_hull_meV_per_atom": 0, "magnetic_order_without_4f_moments": "none"}, "notes_on_the_results": {"notes": ["VASP then ran HSE06 on five of the defect's structures and on the perfect cell, with the atoms held. Those are the states that were stable in r²SCAN or might become so, and the hybrid hasn't tested any other charge. The valence-band top is the perfect cell's highest level, moved by r²SCAN's step from its k-point to the true top, and the gap of 5.2 eV is HSE06's by our DFT code. The 4f electrons of Tm are held in the core, so any band edge, level or trapping that they would bring is left out.", "As the Fermi level rises through the gap, the defect's charge goes from +2 to +1, then 0, then −1. (+2/+1) lies 0.88 eV above the valence-band top and 4.28 eV below the conduction-band bottom. (+1/0) lies 1.33 eV above the valence-band top and 3.82 eV below the conduction-band bottom. (0/−1) lies 2.45 eV above the valence-band top and 2.71 eV below the conduction-band bottom.", "Counting from the valence-band top, the study from r²SCAN's energies, in the same gap, has (+3/+2) at 0.11 eV; (+2/+1) at 0.56 eV; (+1/0) at 1.38 eV; (0/−1) at 2.47 eV.", "At a charge of −1, it has 3 Tm at 2.22 Å and 3 Rb at 2.88 Å, where O had 3 Tm at 2.27 Å and 3 Rb at 2.89 Å. At a charge of 0, with one unpaired electron and 73% of the atoms' spin on one N, it has 3 Tm at 2.32 to 2.35 Å and 3 Rb at 2.87 Å, where O had 3 Tm at 2.27 Å and 3 Rb at 2.89 Å. At a charge of +1, with two unpaired electrons and 75% of the atoms' spin on one N, it has 3 Tm at 2.41 to 2.50 Å, 3 Rb at 2.86 to 2.93 Å and 1 O at 2.92 Å, where O had 3 Tm at 2.27 Å, 3 Rb at 2.89 Å and 1 O at 2.99 Å. At a charge of +2, with one unpaired electron and 61% of the atoms' spin on one N, it has 1 O at 1.42 Å, 2 Tm at 2.26 Å and 1 Rb at 2.94 Å, where O had 3 Tm at 2.27 Å and 3 Rb at 2.89 Å (of which 2 Rb are now 3.36 Å away and 1 Tm is now 2.64 Å away), and lies 0.6 Å off the site, and one O atom has moved 1.0 Å towards the defect's site.", "At a charge of +3, HSE06 leaves a force of 1.7 eV/Å, net of any in the perfect cell, on an atom of a localised state that misses being stable by 0.12 eV, so that state might gain up to some tenths of an eV by relaxing.", "In the study in r²SCAN, the last hole at a charge of +2 is bound hardly more deeply, if at all, than one that traps itself in the perfect crystal, which gains 0.49 eV with its self-interaction avoided. So it may belong or pass to the host, and that charge may not be stable. HSE06 often makes so wide a gap too narrow, by a few tenths of an eV or, in the widest, by over 2 eV, so levels may lie further from one edge or both than is given, and one just inside the true gap may be missed.", "Another form of this crystal is 2 meV per atom lower, so this one may be unstable to a distortion that this supercell can't hold."], "on_the_method": {"known_error": "Only two deep acceptors' levels were checked, which were 0.06 and 0.13 eV deeper than measured."}}, "run_times": {"this_property": ["Our DFT code, r²SCAN single point (4 atoms, 196 k-points): 5 s on 4 vCPUs (Intel Xeon).", "Our DFT code, HSE06 single point with band energies (4 atoms, 100 k-points, bands at 1 k-point): 30 s on 16 vCPUs (Intel Xeon).", "Our DFT code, r²SCAN single point with band energies (4 atoms, 432 k-points, bands at 4 k-points): 6 s on 4 vCPUs (Intel Xeon).", "Our DFT code, r²SCAN DFPT Γ-point phonons, permittivity and Born charges with their ground state (4 atoms, 196 k-points, 256-point k-mesh for the field's response in a reduced basis, 672-point k-mesh for the sum of the electric susceptibility): 2.7 min on 4 vCPUs (Intel Xeon).", "pydefect, finite-size charge corrections, 26 runs: 1 to 3 s each on 4 vCPUs, summing to 60 s.", "Its runs, timed or not, include those on the perfect crystal, and the semilocal search for the defect's structures."]}}